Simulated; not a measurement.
{"formula": "Ti6NiSn2", "space_group": "P-62m", "property": "magnetic ground state among collinear orders", "method": {"name": "r²SCAN", "program": "dft", "known_error": "On metals with no moment on V to Ni or in an f shell in our tests, it told rightly whether a magnet has a net moment or is an antiferromagnet in 4 of 7, gave moments to 7 of 18 that have no magnetic order, and made weak magnets' moments several times too large. Its competing phases and elements may have used any of our builds. Put on one zero, their energies agreed within 0.13 meV per atom in nine of ten, but about one magnetic run in fifty ended in another state."}, "notes": ["The moments are spins alone, and a site's is that within a sphere whose radius is about 0.4 of its atom's shortest bond.", "A label such as Ti1 counts that element's sites, in the structure's order.", "The values with spin–orbit coupling rest on a further run, with no atom moved and the spins started along c. All the others leave it out.", "Plain r²SCAN's moments in the antiferromagnetic metals that we tested were about right where the measured ones are large, but 1 to 2 μB too high where those are about 2 μB or less. Plain r²SCAN also gives moments, small or large, to many metals that have no magnetic order."], "caution": "Some of these results are doubtful; see the notes after them.", "values": {"magnetic_order": "antiferromagnetic", "kind_of_order_is_decided_in_this_method": true, "net_moment_μB_per_formula_unit": 0.0, "site_moments_μB": {"Ti1": [0.8, -0.8, 0.64, -0.64], "Ni": [0.23, -0.23]}, "with_spin_orbit": {"sizes_of_spin_moments_μB": {"Ti": {"from": 0.0, "to": 0.8}, "Ni": 0.22}}, "without_it_on_the_same_k_points": {"sizes_of_spin_moments_μB": {"Ti": {"from": 0.0, "to": 0.8}, "Ni": 0.22}}, "list_of_orders": [{"order": "the ground state's order (spins opposed in all of the Ti1–Ti1 pairs at 3.26 Å and 2/3 at 4.02 Å)", "energy_meV_per_magnetic_atom": -24}, {"order": "spins opposed in all of the Ti1–Ti1 pairs at 3.26 Å and none at 4.02 Å (0.2 μB on Ti)", "energy_meV_per_magnetic_atom": -0.9}, {"order": "no moments", "energy_meV_per_magnetic_atom": 0}]}, "structure": {"cell": {"a": 7.454, "c": 3.293}, "sites": [["Ti", "3f", 0.3829, 0, 0], ["Ti", "3g", 0.7587, 0, 0.5], ["Ni", "1a", 0, 0, 0], ["Sn", "2d", "1/3", "2/3", 0.5]], "relaxed_in": "r²SCAN", "starting_structure": "a calculated one from the Alexandria database"}, "ground_state": {"method": "r²SCAN", "program": "dft", "energy_above_hull_meV_per_atom": 30}, "notes_on_the_results": {"notes": ["By their coarse meshes of k-points, the list's energies can be several meV off.", "Spins are opposed in all of the Ti1–Ti1 pairs at 3.29 Å and in 2/3 at 4.02 Å.", "This is the lowest state found from 11 collinear starts. The list's distances and energies, per magnetic atom, are from rougher runs with fewer k-points, on the structure relaxed from parallel spins. With the two compared states relaxed and with the full k-points, this state lies 27 meV per magnetic atom below the state without moments. The atoms that count as magnetic here are half of the Ti."]}}